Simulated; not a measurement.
{"formula": "Ta5W4Rh", "space_group": "P4/mmm", "property": "Bader charges", "method": {"name": "r²SCAN, with Bader's analysis of the density", "program": "our DFT code", "known_error": "In our tests on over 100 crystals, our DFT code's and VASP's mean charges of an element differed by 0.01 e in the median, and by about 0.3 e at most, in perchlorates, where our DFT code's match a calculation with all the electrons."}, "notes": ["Sites are numbered by element in the order of the structure's list, and are given only where an element's atoms differ by 0.05 e or more.", "A Bader charge is not an oxidation state: in a salt it's usually smaller, and in an alloy it also counts how the atoms share the space.", "Our own script averages the atoms' charges, and gives any maximum of the density on a bond between two like atoms of a non-metal or metalloid to those atoms.", "Electrons between the atoms, as in an electride, count as an atom's unless the density has a maximum there.", "The values leave out spin–orbit coupling."], "values": {"mean_charges_e": {"Ta": 0.82, "W": -0.71, "Rh": -1.27}, "charges_of_unlike_sites_e": {"Ta1": 0.71, "Ta2": 0.73, "Ta3": 0.96}, "mean_basin_volumes_Å3": {"Ta": 14.5, "W": 18.8, "Rh": 18.8}}, "structure": {"cell": {"a": 3.224, "c": 16.013}, "sites": [["Ta", "1a", 0, 0, 0], ["Ta", "2g", 0, 0, 0.2024], ["Ta", "2g", 0, 0, 0.4004], ["W", "2h", 0.5, 0.5, 0.1006], ["W", "2h", 0.5, 0.5, 0.3037], ["Rh", "1d", 0.5, 0.5, 0.5]], "relaxed_in": "r²SCAN", "starting_structure": "a calculated one from the Alexandria database"}, "ground_state": {"method": "r²SCAN", "program": "our DFT code", "energy_above_hull_meV_per_atom": 28, "magnetic_order": "none"}, "run_times": {"this_property": ["Our DFT code, r²SCAN single point with Bader charges (10 atoms, 512 k-points): 54 s on 4 vCPUs (AMD EPYC)."]}}